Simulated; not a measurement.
{"defect": "interstitial O", "place": "0.1 Å into the 4H-SiC from interface 1, the Si face, (0001), of 4H-SiC under SiO₂", "stack": "SiO₂ on the polar faces of 4H-SiC (model 3)", "series": ["interstitial O in a stack of SiO₂ on the polar faces of 4H-SiC (model 3), by its depth at interface 1, the Si face, (0001), of 4H-SiC under SiO₂"], "model": "The clean cell has 280 atoms and is 11.1 × 11.1 Å in the plane. It repeats 15 Å of 4H-SiC and 12 Å of amorphous SiO₂, with no vacuum. In the plane the 4H-SiC has r²SCAN's lattice constant (a = 3.078 Å). The film is one small, fully bonded network of about 2.2 g/cm³, which stands in for the glass. Interface 1 has 11 Si–O bonds to the film, with one C adatom on a hollow between three Si (the H3 site). Interface 2 has six C–Si and three C–O bonds to the film. The cell is one of 48 networks that were annealed by switching bonds under a model of springs, with eight H atoms on chosen sorts of site. The learned potential PET-MAD relaxed the lowest, and r²SCAN chose among eight for a low energy, a clean gap, a small field in the channel and a usual density. The cell was aged until 47 anneals and pushes with PET-MAD proposed nothing that r²SCAN put 0.01 eV lower. r²SCAN then relaxed its atoms and its period. A real interface has many local structures, and this is only one.", "method": "Plane-wave PAW DFT in our DFT code, with waves that fade out about a cutoff of 510 eV and end at 561, the one k-point (¼, ¼, ¼) and 0.01 eV of Gaussian smearing. The meta-GGA r²SCAN and the screened hybrid HSE06 each relaxed all the atoms, at a fixed lattice. The learned potential PET-MAD, which knows no charge, relaxed 74 starts near this site and proposed 21 forms. Rough neutral single points, and then the relaxed states' orbitals, suggested which charges could be stable with the Fermi level between about -1.6 and 4.7 eV on HSE06's scale below. No charge past ±4 was tried, nor past ±2 in a cell that differs from the clean one only by an O atom or an added H. r²SCAN relaxed the likeliest forms, and some that were built by rule, with the charge +1 or 0. In each charge that it held, it also relaxed any new form among the lowest two that another learned potential found from those forms and 32 or more distortions. That search had two rounds, whose starts and forms are counted together, repeats included. The second had more and other distortions, and handed up to twice as many forms to r²SCAN. HSE06 relaxed the lowest of them and further starts, with the charge +1 or 0. Each charge's lowest state was then solved again, in every functional, with a free spin and a search for lower electronic states. A charge counts only if it stays at the defect. Its periodic images are removed by this study's own solution of Komsa and Pasquarello's model, with a Gaussian charge and a fitted dipole between layers of calculated permittivity, lined up at the far atoms. As a check, HSE06 relaxed each state again in a cell of twice the area, without that search. A layer's band edges are calculated apart, in the same functional on a k-mesh, and lined up by the potential at its inner atoms. They are the bulk material's, and lack a thin layer's confinement, though a monolayer's are those of the lone sheet. A crystal's have r²SCAN's shift from spin–orbit coupling, which nothing else has, and a glass's lie in the tails of its bands. No energy has vibrations or temperature.", "known_errors": "Against 10 measured levels of dangling bonds at Si and SiC under SiO₂, HSE06 was 0.58 eV off on average (28% of the gap). That failed our check, as it did no better between like cases than predicting no change. On Si its +1/0 levels were on average 0.31 eV too low (28%), and its 0/−1 levels 0.13 eV too high (12%). On SiC those of a C adatom over a second-layer C, which may not be the measured centre, were 2.01 eV too high (62%). On the hollow site, which was tried afterwards, its +1/0 level was 0.43 eV too low (13%), and its 0/−1 level 0.92 eV too high (28%). Against 46 measured levels of main-group defects in bulk crystals, placed in the middle of such stacks' channels, HSE06 gave a value for 43, and was 0.13 eV off on average (7% of the gap). That missed our marks, but beat predicting no change between like cases. Against 24 measured levels of transition metals placed likewise, HSE06 was 0.18 eV off on average (13% of the gap). That passed our check. Against 9 measured levels in insulators, which are less surely assigned, HSE06 gave a value for 7, and was 0.54 eV off on average (8% of the insulator's calculated gap), mostly too low. That missed our marks, but beat predicting no change between like cases. Against 36 measured valence offsets at insulators, HSE06 was 0.73 eV off on average (36% of their size), mostly too low. That missed our marks, but beat predicting no change between like cases. HSE06's isotropic hyperfine couplings were a median of 22% from 9 measured ones. That missed our marks, but beat predicting no change between like cases. This stack's HSE06 barrier for holes from 4H-SiC into amorphous SiO₂, at its (0001) face, is 0.30 eV (11%) under the median of 4 laboratories' measurements, which span 1.1 eV. This stack's HSE06 barrier for electrons from the valence edge of 4H-SiC into amorphous SiO₂, at its (0001) face, is 1.05 eV (18%) under one laboratory's measurement. A 4×4 k-mesh moved r²SCAN's formation energies of seven defects by up to 0.03 eV (about 1%) in a stack on Si that is 12 Å wide, and a Si vacancy's by 0.18 eV (about 5%) in one of 11 Å. The search for forms had one round unless the method says two, and it can miss a lower one, above all in a glass. After one round, a harder search put some charge over 0.1 eV lower in r²SCAN in 18 of 70 random defects, by 0.55 eV on average (19% of those formation energies) and up to 1.3. After two, a third round did so in 8 of 50 others, by 0.47 eV on average (23% of those formation energies) and up to 1.0. A state with fewer than two unpaired electrons had our DFT code's light search for lower electronic states, and its standard one lowered none of 180 such states. In 139 defects, VASP's r²SCAN levels on the same structures differed by 0.02 eV on average (0.8% of the first layer's HSE06 gap).", "notes": ["None of the other charges that were tried gave HSE06 a deep level in that range. This cell can't show a shallow level."], "conventions": "Edges, levels and orbitals count from each functional's own valence edge of 4H-SiC, where that layer comes nearest to the defect. A formation energy has the Fermi level there, and exchanges atoms with O₂ molecules. Atoms keep their numbers in the clean stack. The near atoms' places count from the defect's centre, with z across the layers. Each is at its periodic image nearest that, so a bond may cross the cell's edge. An IAO charge is an atom's charge in our DFT code's intrinsic atomic orbitals.", "band_edges_eV": {"HSE06": {"4H-SiC": {"valence": 0.0, "conduction": 3.13}, "amorphous SiO₂": {"valence": -2.52, "conduction": 4.95}}, "HISS": {"4H-SiC": {"valence": 0.0, "conduction": 3.67}, "amorphous SiO₂": {"valence": -2.89, "conduction": 5.65}}, "TASK": {"4H-SiC": {"valence": 0.0, "conduction": 2.96}, "amorphous SiO₂": {"valence": -2.31, "conduction": 6.18}}, "r²SCAN": {"4H-SiC": {"valence": 0.0, "conduction": 2.6}, "amorphous SiO₂": {"valence": -2.08, "conduction": 4.28}}, "G₀W₀ from HSE06, in the bulk crystal, on HSE06's scale, with no like correction to the defect's levels": {"known_error": "G₀W₀'s edges aren't shown to be better than the hybrids'. It has no vertex terms or vibrations, its gap of Si is 1.41 eV, or 26% over the 1.12 measured at room temperature, and a start from r²SCAN made seven crystals' gaps 6 to 15% narrower.", "4H-SiC": {"valence": -0.68, "conduction": 3.01}}}, "lowest held charges as the Fermi level rises through the gap of 4H-SiC": {"HSE06": ["0"], "HISS": ["0"], "TASK": ["0"], "r²SCAN": ["0"]}, "charge_states": [{"charge": "0", "formation_energy_eV": {"HSE06": -0.84, "HISS": -1.1, "r²SCAN": -0.95}, "in_HSE06": {"net_spin_moment_mu_B": 0, "atoms": [{"atom": "O281", "bonds_angstrom": {"C155": 1.449, "Si168": 1.6}, "bond_angles_degrees": [122.8], "iao_charge": -0.65}, {"atom": "C155", "bonds_angstrom": {"O281": 1.449, "Si173": 1.855, "Si171": 1.864, "Si140": 1.942}, "bond_angles_degrees": [86.7, 99.3, 106.9, 113.1, 120.6, 130.2], "iao_charge": -0.65, "iao_charge_in_the_clean_stack": -1.07}, {"atom": "Si168", "bonds_angstrom": {"O281": 1.6, "O253": 1.641, "C152": 1.857, "C154": 1.876}, "bond_angles_degrees": [98.3, 106.7, 106.8, 108.8, 116.7, 117.5], "iao_charge": 1.46, "iao_charge_in_the_clean_stack": 1.26}], "new_bonds_angstrom": {"C155–O281": 1.45, "Si168–O281": 1.6}, "broken_bonds_angstrom": {"C155–Si168": 2.68}, "largest_move_of_a_host_atom_angstrom": {"within 5 Å": 0.53, "beyond": 0.43}, "included_correction_for_periodic_images_eV": 0.0, "near_atoms_angstrom": {"O281": [0.0, 0.0, 0.0], "C155": [0.37, 0.89, -1.08], "Si168": [-0.32, -1.55, -0.22], "Si171": [-0.96, 2.04, -0.45], "O253": [-0.64, -1.95, 1.34], "Si173": [2.15, 1.17, -0.65], "O264": [-0.91, 2.2, 1.2], "O254": [2.4, 0.95, 0.95], "C152": [-1.92, -1.64, -1.15], "C154": [1.18, -2.37, -1.0], "O269": [0.65, 0.84, 2.89], "Si140": [0.28, 0.62, -3.01], "C153": [-2.64, 1.4, -1.09], "Si178": [-3.15, -0.34, -0.58], "Si217": [-0.73, 1.62, 2.7], "Si211": [2.19, 0.99, 2.54], "C158": [3.26, -0.1, -1.38]}}, "change of HSE06's formation energy in a cell of twice the area, eV": -0.1, "higher_forms_without_the_electronic_search": {"r²SCAN": [{"eV_higher": 0.34, "net_spin_moment_mu_B": 0, "new_bonds_angstrom": {"Si140–O281": 1.59, "C155–O281": 1.44}, "broken_bonds_angstrom": {"Si140–C155": 2.99}}, {"eV_higher": 0.54, "net_spin_moment_mu_B": 0, "new_bonds_angstrom": {"C155–O281": 1.45, "Si171–O281": 1.6}, "broken_bonds_angstrom": {"C155–Si171": 2.72}}, {"eV_higher": 0.67, "net_spin_moment_mu_B": 0, "new_bonds_angstrom": {"C152–O281": 1.46, "Si178–O281": 1.59}, "broken_bonds_angstrom": {"C152–Si178": 2.71}}, {"eV_higher": 1.77, "net_spin_moment_mu_B": 0, "new_bonds_angstrom": {"C152–O281": 1.41, "Si168–O281": 1.59}, "broken_bonds_angstrom": {"C152–Si168": 2.74}}]}}], "to_add_to_HSE06's_formation_energies_eV": {"with O from amorphous SiO₂ that is in equilibrium with the element Si": 4.29}, "charges_tried_and_not_held": {"HSE06": {"+1": "a hole lay in the stack's own filled states, wholly or in part"}, "r²SCAN": {"+1": "a hole lay in the stack's own filled states, wholly or in part"}}, "agreement_of_the_functionals": {"formation_energies_of_one_sign": "1 of 1"}, "run_times": ["r²SCAN relaxation in our DFT code, 9 runs (280 to 281 atoms): 40 to 217 s each on 16 vCPUs (AMD EPYC, Intel Xeon).", "search of the defect's forms with the learned potential PET-MAD, 2 runs (281 atoms): 501 to 670 s each on 16 vCPUs (AMD EPYC).", "r²SCAN single point with a search for lower states in our DFT code, 2 runs (280 to 281 atoms): 90 to 285 s each on 16 vCPUs (AMD EPYC, Intel Xeon).", "r²SCAN rough single points on the proposed forms in our DFT code, 5 runs (281 atoms): 48 to 148 s each on 16 vCPUs (AMD EPYC, Intel Xeon).", "relaxations with a learned potential, and not DFT, 2 runs (281 atoms): 7 to 17 s each on one shared H100.", "HSE06 relaxation in our DFT code, 3 runs (280 to 281 atoms): 246 to 3,565 s each on 16 vCPUs (AMD EPYC, Intel Xeon 6975P-C).", "HSE06 single point with a search for lower states in our DFT code (280 atoms): 31 s on one H200.", "HSE06 single point with a search for lower states in our DFT code (281 atoms): 892 s on 32 vCPUs (AMD EPYC 9755).", "HISS single point with a search for lower states in our DFT code (281 atoms): 648 s on 32 vCPUs (AMD EPYC).", "HISS single point with a search for lower states in our DFT code (280 atoms): 70 s on one H200.", "TASK single point with a search for lower states in our DFT code, 2 runs (280 to 281 atoms): 89 to 112 s each on 16 vCPUs (AMD EPYC).", "HSE06 relaxation in our DFT code (560 atoms): 70 s on one H200.", "HSE06 relaxation in our DFT code (561 atoms): 53 s on one H100."]}